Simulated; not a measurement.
{"formula": "K2PaF6", "space_group": "P4_2/mnm", "property": "band gap", "method": {"name": "HSE06, without phonons or spin–orbit coupling", "program": "dft", "known_error": "We have no test on such magnets, and in our tests on four magnetic dioxides of actinides HSE06 missed the measured gap by 0.3 eV on average."}, "notes": ["Spin–orbit coupling, which is left out, splits a partly filled f shell, and may change this gap markedly.", "The remaining notes are on the crystal's structure and ground state.", "Few compounds of Pa have been made, so a missing competing phase is likelier than usual.", "A partly filled 5f shell has several states in r²SCAN, and a calculation can end in one that is up to 0.1 eV per atom above the lowest, with another gap and another ranking of the magnetic orders.", "r²SCAN puts the filled 5f levels of protactinium too high and the empty ones too low, so the real gap may be much wider than r²SCAN's, as it was by 1.5 to 2 eV in our tests of three dioxides.", "r²SCAN can choose the wrong magnetic order, or give one to a crystal that really has none."], "caution": "The crystal's structure or ground state is in some doubt; see the notes after the results.", "values": {"band_gap_eV": 3.16, "gap_type": "direct", "valence_top_at": "Γ", "conduction_bottom_at": "Γ", "least_direct_gap_eV": 3.16, "band_gap_with_spin_orbit_eV": null, "sizes_of_the_largest_moments_within_atomic_spheres_μB": {"Pa": 0.79}}, "structure": {"cell": {"a": 5.698, "c": 11.775}, "sites": [["K", "4e", 0, 0, 0.3352], ["Pa", "2a", 0, 0, 0], ["F", "4f", 0.2738, 0.2738, 0], ["F", "8j", 0.3197, 0.3197, 0.3595]], "relaxed_in": "r²SCAN", "starting_structure": "a calculated one from the Open Quantum Materials Database"}, "ground_state": {"method": "r²SCAN", "program": "dft", "energy_above_hull_meV_per_atom": 59, "band_gap_eV": 1.74, "band_gap_with_spin_orbit_eV": 1.56, "magnetic_order": "ferromagnetic", "kind_of_order_is_decided_in_this_method": false}, "notes_on_the_results": {"notes": ["Both edges belong to the majority spin.", "HSE06 with spin–orbit coupling isn't set up here for magnets. The change that the coupling makes in r²SCAN would leave a gap of 2.98 eV, but what it does to this partly filled shell there needn't hold in HSE06.", "The remaining notes are on the crystal's structure and ground state.", "The crystal lies 59 meV per atom above another structure of this formula, one built by analogy with a form of K₂UF₆, in space group Immm.", "The ground state's moments on protactinium are the spins alone, without the orbital moments that spin–orbit coupling brings. The real moments on protactinium, and their order, may be quite different, or they may vanish.", "The magnetic order is undecided, since the lowest states are too close to rank with confidence."]}, "run_times": {"this_property": ["HSE06 single point with band energies, 2 runs (18 atoms, 18 k-points, bands at 4 k-points, spin-polarised): 91 s to 1.7 min each on 16 vCPUs (AMD EPYC).", "PBEsol+U single point, 2 runs (18 atoms, 8 k-points, spin-polarised): 14 to 16 s each on 4 vCPUs (Intel Xeon).", "PBEsol+U search for the lowest filling of the orbitals (18 atoms, 8 k-points, spin-polarised, light settings): 36 s on 4 vCPUs (Intel Xeon).", "Together these used 56 vCPU-minutes."]}}